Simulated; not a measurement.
{"formula": "TiH", "space_group": "P4_2/mmc", "property": "electric field gradients and quadrupole couplings", "method": {"name": "r²SCAN", "program": "dft", "known_error": "In our tests on 74 crystals, 83 quadrupole couplings of various elements lay typically 10% from the measured ones, and within 25% four times in five, though small ones can be far off."}, "notes": ["The gradients are for atoms at rest. Vzz is the tensor's principal value of largest size. A coupling is the size of eQVzz/h, for the isotope's tabulated quadrupole moment Q (Stone, IAEA, INDC(NDS)-0833, 2021).", "Our tests had no ²H."], "caution": "Some of these results are doubtful; see the notes after them.", "structure": {"cell": {"a": 2.947, "c": 4.559}, "sites": [["Ti", "2c", 0, 0.5, 0], ["H", "2e", 0, 0, 0.25]], "relaxed_in": "r²SCAN", "starting_structure": "a calculated one from the Materials Project"}, "values": {"sites": {"Ti": {"Vzz_1e21_V_per_m2": 3.4, "asymmetry": 0.1, "Vzz_axis": "at right angles to c", "isotope": "49Ti", "quadrupole_coupling_size_MHz": 20.3, "highest_NQR_line_MHz": 4.34}, "H": {"Vzz_1e21_V_per_m2": 0.13, "asymmetry": 0.0, "isotope": "2H", "quadrupole_coupling_size_MHz": 0.0087, "highest_NQR_line_MHz": 0.0065}}}, "ground_state": {"method": "r²SCAN", "program": "dft", "energy_above_hull_meV_per_atom": 0, "magnetic_order": "none"}, "notes_on_the_results": {"notes": ["Among the atoms of Ti, Vzz lies along 2 different directions.", "At H, a coarser mesh of k-points may change the gradient by up to a quarter, or by 0.04 × 10²¹ V/m² where it is small."]}, "run_times": {"this_property": ["r²SCAN single point with electric field gradients (4 atoms, 24,548 k-points): 13 s on 16 vCPUs (AMD EPYC).", "r²SCAN single point with electric field gradients (4 atoms, 9,600 k-points): 12 s on 4 vCPUs (AMD EPYC).", "Together these used 4.3 vCPU-minutes."]}}